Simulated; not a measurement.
{"conductor": "Ir (fcc)", "grain_boundary": "asymmetric 40.5° boundary (5 -14 3)/(-5 -13 6) (Σ23)", "series": ["Asymmetric high-angle grain boundaries in Ir (fcc)", "The asymmetric 40.5° boundary (5 -14 3)/(-5 -13 6) (Σ23) in cubic conductors"], "method_of_the_energies": "Plane-wave PAW DFT in our DFT code, at 0 K, without vibrations or spin–orbit coupling. The periodic cell has 235 atoms, and two boundaries about 15 Å apart, which an inversion makes alike. r²SCAN relaxed its atoms (to 0.015 eV/Å, on a coarser mesh, and without the program's test for saddles) and its third vector. The energies are single points on a mesh of 20 k-points in the whole zone, in a single layer along the normal, with a Gaussian smearing of 0.15 eV extrapolated to none, and with the search for lower electronic states on. Those in PBEsol and RPBE are on r²SCAN's structures, scaled evenly to each method's own bulk volume. The plane waves fade out smoothly around 570 eV in r²SCAN, 450 eV in PBEsol and 450 eV in RPBE. The boundary's energy is the excess over the perfect crystal, on the same k-points in the plane, so that much of their error cancels.", "method_of_the_resistance": "Landauer transmission at zero bias between two semi-infinite perfect crystals, from plane-wave PAW DFT in our DFT code, in r²SCAN, PBEsol, LAK (the meta-GGA of Lebeda, Aschebrock and Kümmel) and PBEsol+SOC (with spin–orbit coupling), all on one structure. The junction's potential comes from a slab of 354 atoms, with about 15 Å or more of each crystal, k-points that span 38 Å or more, a Gaussian smearing of 0.1 eV and no search for lower electronic states. Each crystal's potential comes from a bulk run of its own. The plane waves fade out smoothly around 570 eV in r²SCAN, 330 eV in PBEsol, 570 eV in LAK and 330 eV in PBEsol+SOC. The conductance per area, G, is averaged over the electrons' energies at 300 K, with the atoms at rest, and is summed over 52 inequivalent k-points in r²SCAN, on a fixed mesh of 10×10. With G₁ and G₂ the perfect crystals' ballistic conductances, the specific resistance is 1/G − (1/G₁ + 1/G₂)/2, a formula that takes the arriving electrons' directions to be randomised. 1 fΩ m² is 10⁻¹⁵ Ω m². The junction is one boundary of the periodic cell, cut midway to the next on each side, and not relaxed again. The program's second, refined self-consistent run was left out.", "structure_found_by": "Learned potentials only proposed the structures. 2 independent searches, and one more from their best, made 2,285 trials on the learned NEP89 and PET-MAD-XS, many with annealing, that varied the grains' slide and the boundary's number of atoms. The learned PET-MAD ranked the best. r²SCAN relaxed 5 candidates, and this is the lowest that ended soundly, as the relaxation's mesh ranked them. No larger repeat was tried, and the search kept the boundary to a layer about 10 Å thick.", "tests": "These tests began from our usual meshes, which have a single layer of k-points along the normal. We tested one randomly drawn high-angle boundary in each of nine conductors, in r²SCAN. Grains about 1.7 times as thick changed the energy by at most 3%. Outside MoSi2, they changed the resistance by 4% in Cu and by under 2% in the rest. In six, 18 Å of each crystal in place of 11, and a finer sum over k-points, each changed the resistance by under 1%. MoSi2's changed by 7% with a longer slab and by 2% with a finer sum. Searches twice as long, from other seeds, changed the energy by at most 1.9% for eight boundaries in elemental metals and eight in compounds, but two of their resistances by 5 and 9%. For one boundary each in CoAl, RhAl, IrAl, NiSi and NiSi2, 22 Å of each crystal in place of 15 changed the resistance by at most 0.4%, though a crystal's potential had strayed by up to 0.5 eV. On 15 ordered grain boundaries in 11 conductors, 25 Å of each crystal in the slab changed the resistance by at most 0.5%. As a second code, SIESTA with TBtrans repeated 21 of our smaller general boundaries and faults in PBEsol, on the same structures and by the same formula. Of those, 9 had guests, and all were drawn at random. Our DFT code's whole resistance differed from SIESTA's by a median 0.9%, and by at most 19%.", "lab_check": "This method missed its lab check. As a share of what measured polycrystals show for each boundary crossed, which is itself uncertain by up to twofold, the median resistance of three to five clean general boundaries was about 110% in Al, 30% in Cu and 30% in Ni. Against less certain measurements it was about 110% in Ag, 50% in Au and 90% in Mo. In Zn the search gave too few boundaries to compare. Earlier studies by this method missed too, as real boundaries in bulk metals resisted more than the calculated ones. These energies haven't been compared with measurements.", "geometry": {"chosen": "At random, from the boundaries with unlike planes on the two sides that fit a small periodic cell, are turned by over 15° and lie over 10° from a symmetric one, leaving out those near Σ3 to Σ11. It stands for a general boundary, but isn't a draw from a real film's.", "lower grain": {"plane": "(5 -14 3)", "along_x": "[-5 -2 -1]"}, "upper grain": {"plane": "(-5 -13 6)", "along_x": "[-5 1 -2]"}, "disorientation_deg": 40.5, "that_smallest_equivalent_rotation's_axis_from_the_boundary's_normal_deg": 90, "sigma": 23, "largest_strain_of_either_grain_in_the_plane_percent": 0.0, "r²SCAN_lattice_constants_A": [3.845, 3.845, 3.845]}, "energy_J_m2": {"r²SCAN": 1.99, "PBEsol": 2.17, "RPBE": 1.82}, "resistance": {"r²SCAN": {"specific_resistance_fOhm_m2": 0.678, "conductance_per_fOhm_m2": 0.855, "perfect_crystal's_ballistic_conductance_per_fOhm_m2": {"lower grain": 2.05, "upper grain": 2.02}, "percent_of_channels_reflected": {"lower grain": 58.3, "upper grain": 57.6}, "percent_that_must_reflect_for_want_of_a_channel_at_the_same_wavevector_of_this_cell": {"lower grain": 4.0, "upper grain": 2.0}, "change_in_the_resistance_on_every_other_k_point_percent": 0.0}, "PBEsol": {"specific_resistance_fOhm_m2": 0.66, "conductance_per_fOhm_m2": 0.8714, "perfect_crystal's_ballistic_conductance_per_fOhm_m2": {"lower grain": 2.06, "upper grain": 2.04}, "percent_of_channels_reflected": {"lower grain": 57.8, "upper grain": 57.2}, "percent_that_must_reflect_for_want_of_a_channel_at_the_same_wavevector_of_this_cell": {"lower grain": 4.0, "upper grain": 2.0}, "change_in_the_resistance_on_every_other_k_point_percent": 0.1}, "LAK": {"specific_resistance_fOhm_m2": 0.716, "conductance_per_fOhm_m2": 0.8219, "perfect_crystal's_ballistic_conductance_per_fOhm_m2": {"lower grain": 2.02, "upper grain": 1.98}, "percent_of_channels_reflected": {"lower grain": 59.2, "upper grain": 58.5}, "percent_that_must_reflect_for_want_of_a_channel_at_the_same_wavevector_of_this_cell": {"lower grain": 4.0, "upper grain": 2.0}, "change_in_the_resistance_on_every_other_k_point_percent": -0.3}, "PBEsol+SOC": {"specific_resistance_fOhm_m2": 0.697, "conductance_per_fOhm_m2": 0.8233, "perfect_crystal's_ballistic_conductance_per_fOhm_m2": {"lower grain": 1.94, "upper grain": 1.92}, "percent_of_channels_reflected": {"lower grain": 57.6, "upper grain": 57.1}, "percent_that_must_reflect_for_want_of_a_channel_at_the_same_wavevector_of_this_cell": {"lower grain": 4.0, "upper grain": 3.0}, "change_in_the_resistance_on_every_other_k_point_percent": -0.2}}, "its_range_across_methods_as_percent_of_their_mean": 8.2, "resistivity_that_one_such_boundary_across_a_line_every_10_nm_would_add_uOhm_cm": {"r²SCAN": 6.78, "PBEsol": 6.6, "LAK": 7.16, "PBEsol+SOC": 6.97}, "resistance_over_that_of_a_wall_that_scatters_every_electron_at_random": {"r²SCAN": 1.4, "PBEsol": 1.4, "LAK": 1.4, "PBEsol+SOC": 1.3}, "copper_by_the_same_methods": {"of": "the same boundary", "specific_resistance_fOhm_m2": {"r²SCAN": 0.198, "PBEsol": 0.197, "LAK": 0.201}, "this_one's_over_that": {"r²SCAN": 3.4, "PBEsol": 3.4, "LAK": 3.6}}, "another_form_of_this_boundary": {"about": "In r²SCAN, the next form, as the relaxation's mesh ranked them.", "energy_J_m2": 1.99, "specific_resistance_fOhm_m2": 0.657}, "the_boundary": {"about": "In r²SCAN, against the perfect crystal with as many atoms. An atom is disturbed if its dozen or so nearest neighbours lie, as a root mean square, over 0.27 Å from their places on either side.", "repeat's_area_A2": 112.1, "excess_volume_A3_per_A2": 0.42, "disturbed_atoms_per_nm2": 34.8, "thickness_of_their_layer_A": 5.9, "change_in_pairs_within_3.28_A_per_nm2": {"Ir–Ir": -27.7}, "shortest_distances_A": {"Ir–Ir": {"here": 2.38, "in_the_bulk": 2.72}}, "roomiest_hole's_distance_to_its_atoms_A": {"here": 2.27, "in_the_bulk": 1.92}}, "structure": {"repeat_in_the_plane_A": [[10.5299, 0.0, 0.0], [-3.51, 10.6463, 0.0]], "lower_crystal": {"fills_the_heights_below_A": -0.063, "vectors_A": [[10.5299, 0.0, 0.0], [-3.51, 10.6463, 0.0], [4.563, 1.1572, 0.1268]], "atoms_A": [["Ir", 0.0, 0.0, 0.0]]}, "atoms_between_A": [["Ir", 0.0, 0.0, 0.0], ["Ir", 4.559, 1.155, 0.123], ["Ir", 9.128, 2.327, 0.27], ["Ir", 3.153, 3.48, 0.395], ["Ir", 7.721, 4.635, 0.502], ["Ir", 1.748, 5.79, 0.648], ["Ir", 6.317, 6.939, 0.764], ["Ir", 0.358, 8.098, 0.857], ["Ir", 4.922, 9.257, 0.994], ["Ir", -1.055, 10.404, 1.154], ["Ir", 7.03, 0.929, 1.258], ["Ir", 1.056, 2.08, 1.412], ["Ir", 5.612, 3.247, 1.535], ["Ir", -0.35, 4.387, 1.665], ["Ir", 4.206, 5.563, 1.768], ["Ir", -1.752, 6.702, 1.91], ["Ir", 2.812, 7.868, 2.021], ["Ir", 7.368, 9.024, 2.12], ["Ir", 1.409, 10.178, 2.274], ["Ir", 9.48, 0.693, 2.428], ["Ir", 3.513, 1.85, 2.524], ["Ir", 8.072, 3.011, 2.683], ["Ir", 2.103, 4.161, 2.815], ["Ir", 6.668, 5.315, 2.921], ["Ir", 0.703, 6.495, 3.043], ["Ir", 5.263, 7.635, 3.178], ["Ir", -0.691, 8.783, 3.275], ["Ir", 3.883, 9.973, 3.385], ["Ir", 1.399, 0.456, 3.554], ["Ir", 5.971, 1.636, 3.677], ["Ir", 0.017, 2.77, 3.841], ["Ir", 4.552, 3.929, 3.913], ["Ir", -1.386, 5.099, 4.067], ["Ir", 3.153, 6.253, 4.189], ["Ir", 7.74, 7.425, 4.27], ["Ir", 1.767, 8.572, 4.422], ["Ir", 6.35, 9.723, 4.545], ["Ir", 3.865, 0.233, 4.648], ["Ir", 8.441, 1.435, 4.858], ["Ir", 2.476, 2.544, 4.951], ["Ir", 7.004, 3.693, 5.117], ["Ir", 1.058, 4.897, 5.198], ["Ir", 5.584, 5.986, 5.315], ["Ir", -0.361, 7.159, 5.521], ["Ir", 4.203, 8.309, 5.57], ["Ir", -1.725, 9.432, 5.666], ["Ir", 2.833, 10.615, 5.759], ["Ir", 4.9, 2.323, 6.087], ["Ir", 0.353, 1.147, 6.088], ["Ir", -1.043, 3.523, 6.218], ["Ir", 8.025, 5.816, 6.339], ["Ir", 3.474, 4.629, 6.376], ["Ir", 2.079, 6.965, 6.582], ["Ir", 6.63, 8.031, 6.65], ["Ir", 0.724, 9.296, 6.794], ["Ir", 5.217, 10.365, 6.814], ["Ir", 2.8, 0.867, 7.076], ["Ir", 1.362, 3.392, 7.272], ["Ir", 5.903, 4.425, 7.488], ["Ir", 7.565, 2.274, 7.498], ["Ir", 4.499, 6.756, 7.666], ["Ir", 3.146, 9.008, 7.996], ["Ir", -2.667, 9.738, 8.006], ["Ir", 5.441, 0.751, 8.017], ["Ir", 0.27, 6.006, 8.181], ["Ir", 3.812, 2.839, 8.506], ["Ir", 8.404, 4.729, 8.528], ["Ir", 0.918, 1.46, 8.899], ["Ir", 9.04, 0.347, 9.09], ["Ir", 0.692, 8.578, 9.203], ["Ir", -1.795, 7.455, 9.245], ["Ir", 6.317, 6.281, 9.435], ["Ir", 3.858, 5.165, 9.627], ["Ir", 1.379, 4.035, 9.72], ["Ir", 9.419, 2.804, 9.875], ["Ir", 6.922, 1.635, 9.96], ["Ir", 4.129, 7.762, 10.186], ["Ir", -1.392, 9.975, 10.215], ["Ir", 4.465, 0.518, 10.231], ["Ir", 6.63, 8.838, 10.272], ["Ir", 1.727, 6.536, 10.505], ["Ir", -0.739, 5.36, 10.646], ["Ir", 7.3, 4.176, 10.826], ["Ir", 4.879, 3.067, 10.933], ["Ir", 2.403, 1.902, 11.08], ["Ir", -0.03, 0.715, 11.247], ["Ir", 4.491, 10.205, 11.323], ["Ir", 2.063, 9.056, 11.431], ["Ir", -0.399, 7.891, 11.553], ["Ir", 7.679, 6.74, 11.676], ["Ir", 5.223, 5.598, 11.838], ["Ir", 2.756, 4.453, 11.966], ["Ir", 0.314, 3.282, 12.089], ["Ir", 8.372, 2.117, 12.243], ["Ir", 5.913, 0.948, 12.376], ["Ir", -0.053, 10.431, 12.535], ["Ir", -2.501, 9.28, 12.599], ["Ir", 5.535, 8.135, 12.671], ["Ir", 3.108, 6.983, 12.81], ["Ir", 0.649, 5.824, 12.98], ["Ir", 8.716, 4.668, 13.11], ["Ir", 6.268, 3.508, 13.244], ["Ir", 3.826, 2.356, 13.358], ["Ir", 1.363, 1.2, 13.494], ["Ir", 9.416, 0.018, 13.613], ["Ir", 3.462, 9.507, 13.727], ["Ir", 1.0, 8.356, 13.845], ["Ir", -1.461, 7.198, 13.99], ["Ir", 6.618, 6.054, 14.093], ["Ir", 4.169, 4.899, 14.233], ["Ir", 1.704, 3.736, 14.387], ["Ir", -0.744, 2.589, 14.495], ["Ir", 7.324, 1.431, 14.601], ["Ir", 4.879, 0.258, 14.79], ["Ir", -1.128, 9.742, 14.89], ["Ir", 6.964, 8.587, 14.961], ["Ir", 4.514, 7.442, 15.106], ["Ir", 2.068, 6.285, 15.271]], "upper_crystal": {"fills_the_heights_above_A": 15.318, "vectors_A": [[10.5299, 0.0, 0.0], [-3.51, 10.6463, 0.0], [-2.457, -1.1572, 0.1268]], "atoms_A": [["Ir", 2.058, 6.285, 15.254]]}}, "run_times": ["r²SCAN relaxation of the bulk, in our DFT code (1 atoms): 6 s on 16 vCPUs (AMD EPYC).", "search for the boundary's low forms, on the learned potentials NEP89, PET-MAD-XS and PET-MAD, 3 runs: 1,979 to 2,080 s each on 32 vCPUs (AMD EPYC, Intel Xeon).", "r²SCAN relaxation of a form of the boundary, in our DFT code, 5 runs (235 atoms): 17 to 30 s each on one H200.", "r²SCAN single points of the grains' perfect crystals, in our DFT code, 2 runs (1 atoms): 9 to 17 s each on one H200.", "r²SCAN single point of the bicrystal, in our DFT code (235 atoms): 87 s on one H100.", "PBEsol relaxation of the bulk, in our DFT code (1 atoms): 6 s on 16 vCPUs (AMD EPYC).", "PBEsol single point of the bicrystal, in our DFT code (235 atoms): 59 s on one H200.", "PBEsol single points of the grains' perfect crystals, in our DFT code (1 atoms): 11 s on one H200.", "RPBE relaxation of the bulk, in our DFT code (1 atoms): 9 s on 16 vCPUs (AMD EPYC).", "RPBE single point of the bicrystal, in our DFT code (235 atoms): 42 s on one H200.", "RPBE single points of the grains' perfect crystals, in our DFT code (1 atoms): 14 s on one H200.", "r²SCAN transmission in our DFT code, 2 runs (354 atoms): 379 to 391 s each on one H200.", "PBEsol transmission in our DFT code (354 atoms): 254 s on one H200.", "LAK transmission in our DFT code (354 atoms): 399 s on one H200.", "PBEsol+SOC transmission in our DFT code (354 atoms): 2,917 s on one H100.", "r²SCAN single point of the bicrystal, in our DFT code (235 atoms): 84 s on one H200."]}